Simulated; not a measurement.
{"formula": "Nd2GeO5", "space_group": "P2_1/c", "property": "vacancy", "of": {"defect": "Ge vacancy", "charge": 0}, "method": {"name": "r²SCAN supercell, relaxed in a fixed cell", "program": "our DFT code", "known_error": "In 25 pure metals the vacancy's energy was 0.3 eV from the measured one on average and up to 1.1 eV off, and five vacancies other than O's in compounds with a gap were 0.2 to 1.1 eV too low; no alloy or metallic compound was checked, and of magnetic compounds only two oxides, whose O vacancies were 0.3 and 0.9 eV too high."}, "notes": ["Those differ slightly, which adds to the error of any difference between the runs, and can by itself fail a check.", "It is in a supercell of 64 atoms that repeats every 10.1 Å.", "The 4f electrons of Nd are held in the core, so a vacancy's electrons or holes can't change their number here. If they do in the real crystal, the vacancy takes less energy.", "In the compound the chemical potential of Ge is at most its element's, and wherever it is lower, the vacancy costs less by as much.", "Only the neutral defect was calculated, though in a crystal with a gap a charged one may cost less.", "The remaining notes are on the crystal's structure and ground state.", "Nd is calculated as trivalent, with its 4f electrons held in the core, so their moment and levels are left out. Its PAW file is pslibrary's, regenerated with an added f projector that was set by agreement with VASP.", "The gap in r²SCAN is usually too narrow, but the 4f levels that are left out, above all Pr's and Tb's, can really lie inside a wide gap, and make the real one narrower still."], "caution": "Some of these results are doubtful; see the notes after them.", "structure": {"cell": {"a": 9.501, "b": 7.269, "c": 7.015, "beta": 106.45}, "sites": [["Nd", "4e", 0.0256, 0.1268, 0.2328], ["Nd", "4e", 0.3759, 0.1378, 0.0656], ["Ge", "4e", 0.3001, 0.5894, 0.0313], ["O", "4e", 0.1103, 0.6329, 0.9919], ["O", "4e", 0.1139, 0.1177, 0.9429], ["O", "4e", 0.2892, 0.081, 0.344], ["O", "4e", 0.3848, 0.0508, 0.7341], ["O", "4e", 0.3943, 0.7128, 0.5154]], "relaxed_in": "r²SCAN", "starting_structure": "a calculated one from the Materials Project"}, "values": {"formation_energy_with_its_atom_put_in_its_element_eV": 8.07, "the_same_with_no_atom_moved_eV": 11.5, "element_as": "Ge (space group Fd-3m)", "change_of_net_moment_without_4f_moments_muB": 2.0}, "ground_state": {"method": "r²SCAN", "program": "our DFT code", "energy_above_hull_meV_per_atom": 0, "magnetic_order_without_4f_moments": "none"}, "notes_on_the_results": {"notes": ["Relaxing moves the nearest atoms: 4 O by between 0.57 Å inwards and 0.33 Å outwards. That counts only the distance from the site, and the whole move is up to 2.12 Å. The distances that shorten by 0.4 Å or more, to under 3.6 Å, are 1 O–O from 2.91 to 1.23 Å, 1 Nd–O from 4.62 to 2.80 Å, 3 Nd–O from 3.31 to 2.86 Å, 1 Nd–O from 3.92 to 3.26 Å, 1 Ge–O from 4.07 to 3.46 Å, 1 O–O from 2.88 to 2.47 Å and 8 more, which may include new bonds.", "The crystal's gap in r²SCAN is 4.64 eV, and the vacancy leaves 3.0 electrons in it, about 0.4 eV above the valence band, and 2.0 empty states in it, about 1.9 eV above the valence band. Further filled levels lie up to about 0.3 eV above the valence band.", "Many real oxides, nitrides and halides trap a hole on one or two anions beside a cation's vacancy, and a functional without exact exchange tends to spread it. So such a vacancy's empty levels may lie much deeper in the gap, and nothing here shows that it is a shallow acceptor.", "A learned potential (PET-OMat) gave DFT its first guess. It also pushed the atoms around this vacancy to look for other minima, and the lowest that it reached in that way led DFT to a higher form. Ten further starting structures for DFT had a new bond or two between the vacancy's anions, or one anion moved into the empty site. Those gave no clearly lower form. Each guess in which two O had paired was also relaxed with spin on them from its first step. That gave the lowest form. Such a search can miss a still lower form. Also relaxed: the same site from a starting structure with bonded anions, 0.34 eV higher (its largest move is O's 1.87 Å, its shortest new contact is O–O at 1.43 Å and its highest filled level lies about 1.4 eV above the valence band); the same site from a pushed guess, 0.48 eV higher (its largest move is O's 1.11 Å, its shortest new contact is O–O at 1.40 Å and its highest filled level lies about 1.6 eV above the valence band); the same site from a starting structure with bonded anions, 0.65 eV higher (its largest move is O's 2.14 Å, its shortest new contact is O–O at 1.47 Å and its highest filled level lies about 1.4 eV above the valence band); the same site from its first guess, 0.67 eV higher; the same site from the undistorted crystal, 1.31 eV higher; the same site from a starting structure with an anion in the empty site, 1.34 eV higher; the same site from a starting structure with bonded anions, 1.85 eV higher; the same site from a starting structure with bonded anions, 1.90 eV higher. Part of that comparison is only on the relaxation's coarser k-points.", "The remaining notes are on the crystal's structure and ground state.", "Learned potentials relaxed some other structures of this formula and put them higher, and DFT didn't calculate them, so one may still be lower."]}, "run_times": {"this_property": ["The learned potential PET-OMat, relaxations of a supercell with a vacancy (63 atoms, 1 defect position): 2.0 min on 16 vCPUs (AMD EPYC).", "Our DFT code, r²SCAN relaxation in a fixed cell, 15 runs (63 atoms, 9 k-points): from 37 s (spin-polarised, 2 steps) to 1.9 min (14 steps) on 16 vCPUs (AMD EPYC), summing to 18 min.", "Our DFT code, r²SCAN single point, 28 runs: from 10 s (32 atoms, 36 k-points) to 44 s (63 atoms, 9 k-points, spin-polarised) on 16 vCPUs, summing to 16 min.", "Our DFT code, r²SCAN single point (32 atoms, 18 k-points): 16 s on 4 vCPUs (Intel Xeon).", "Our DFT code, r²SCAN single point, 3 runs (63 atoms, 9 k-points, spin-polarised): 72 s to 22 min each on 16 vCPUs, summing to 29 min.", "Our DFT code, r²SCAN relaxation in a fixed cell, 4 runs (9 k-points): from 1.7 min to 7.7 min (both of those: 63 atoms, spin-polarised, 12 steps) on 16 vCPUs (Intel Xeon), summing to 14 min.", "Our DFT code, r²SCAN single point, 5 runs (63 atoms, spin-polarised): from 37 s to 99 s (both of those: 9 k-points) on 16 vCPUs (Intel Xeon), summing to 4.7 min.", "Together these used 22 vCPU-hours.", "Its runs, timed or not, include those on the perfect crystal, but not any shared ones behind its element's energy."]}}